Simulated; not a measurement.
{"formula": "Sr3Pt7Au2", "space_group": "R-3m", "property": "orbital make-up of the electronic states", "method": {"name": "r²SCAN, with Löwdin's projections of the states", "program": "our DFT code", "known_error": "In our tests on 61 crystals, our DFT code and VASP agreed within 0.05 eV on a centre and 1 point on a share nine times in ten, but another choice of orbitals often changes a share by 10 to 60% of itself, and typically moves a centre by 0.1 eV, or by 0.3 for an early metal's d and 0.7 for a metal's p."}, "notes": ["Our DFT code projects the states on free atoms' orbitals, made orthogonal by Löwdin's method, and our own script averages over energy, so counts and shares are approximate.", "A shell's centre is the mean energy of the middle 80% of its filled states, over all its element's atoms, and its marks are the means around their 10% and 90% points. Its count includes its share of the bonds, so a formally empty shell has one too.", "Energies are from the Fermi level, and states are counted down to −12 eV. A shell may have gaps between its marks, so its centre is a mean and needn't be a level. Weight in a distant band can pull a mark far out, and the centre too.", "Densities of states are of both spins, and are converged to about 5%, except beside narrow peaks and in dips. Those at the Fermi level are averaged over about 0.1 eV, so beside a steep edge they take in its tail.", "The rest of the states lies in shells that aren't named, such as most elements' outer s, or in no orbital, as between the atoms. Most metals' empty p shells aren't projected on, so their neighbours' counts and shares take in part of that weight.", "The empty d shell of Sr is projected on for the shares, and not for the counts.", "The d shell of Sr is wide enough to take in part of the neighbours' states, so its weight at the Fermi level can be too high.", "These states are calculated without spin–orbit coupling, which would split Au 5d and Pt 5d."], "structure": {"cell": {"a": 5.515, "c": 27.004}, "sites": [["Sr", "3a", 0, 0, 0], ["Sr", "6c", 0, 0, 0.1412], ["Pt", "3b", 0, 0, 0.5], ["Pt", "18h", 0.1658, 0.8342, 0.2486], ["Au", "6c", 0, 0, 0.3327]], "relaxed_in": "r²SCAN", "starting_structure": "a calculated one from the Alexandria database"}, "values": {"filled_shells": {"Pt 5d": {"electrons_per_atom": 9.2, "centre_eV": -3.02, "lower_mark_eV": -5.2, "upper_mark_eV": -1.1}, "Au 5d": {"electrons_per_atom": 9.7, "centre_eV": -4.54, "lower_mark_eV": -6.0, "upper_mark_eV": -2.3}}, "states_at_the_fermi_level_per_eV_per_atom": 0.56, "mean_states_per_eV_per_atom_in_ranges_from_the_fermi_level": {"−1.5 to 0 eV": 0.7, "−0.3 to 0 eV": 0.55, "0 to 0.3 eV": 0.53, "0 to 1.5 eV": 0.38}, "shares_at_the_fermi_level_percent": {"Pt 5d": 69, "Sr 4d": 8, "Au 5d": 4, "the rest": 19}, "states_at_the_fermi_level_per_eV_per_atom_of_its_element": {"Sr 4d": 0.19, "Pt 5d": 0.66, "Au 5d": 0.15}}, "ground_state": {"method": "r²SCAN", "program": "our DFT code", "energy_above_hull_meV_per_atom": 0, "magnetic_order": "none"}, "notes_on_the_results": {"notes": ["Within 1.5 eV of the Fermi level the density of states, per eV and atom and averaged over about 0.1 eV, is highest (1.42) at −1.30 eV. Within 1.5 eV of the Fermi level it is lowest (0.27) at −0.55 eV."]}, "run_times": {"this_property": ["Our DFT code, r²SCAN single point with density of states, 2 runs (12 atoms, 8×8×8 k-mesh, 14×14×14 k-mesh for the density of states): 52 to 72 s each on 16 vCPUs.", "Of these, the runs added for the analysis of the shells (methods run: r²SCAN) used 19 vCPU-minutes.", "Of these, the runs added for the analysis of the Fermi level (methods run: r²SCAN) used 14 vCPU-minutes.", "A calculation may also rest on runs that weren't added for it."]}}